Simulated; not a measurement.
{"material": "amorphous La₇₈Ta₁₄Zr₈ oxide", "nominal_atomic_percent": {"La": 29.1, "O": 62.69, "Ta": 5.22, "Zr": 2.99}, "how_its_cells_were_made": "The learned potential PET-MAD-S 1.6 cooled 6 melts of about 99 atoms (starting temperature 3600 to 4400 K) at 84 to 250 K/ps, with its pressure corrected to DFT's, to 45% of their starting temperature, and then to 300 K in a few ps. VASP, in r²SCAN+rVV10 without spin, then relaxed each glass's atoms and volume at 0 K. Springs kept the hot anions from pairing. So fast a quench leaves more disorder than a real glass has, and the composition may really crystallise or unmix.", "cell": "Number 2 of 6. One cell's values scatter about the glass's.", "atoms_in_the_cell": {"La": 29, "O": 62, "Ta": 5, "Zr": 3}, "structure": {"method": "A learned potential's quench, last relaxed in r²SCAN+rVV10 by our DFT code.", "cubic_cell_side_angstrom": 11.553, "positions_angstrom": {"La": [[6.5, 10.27, 1.33], [10.97, 5.9, 0.4], [8.11, 3.91, 9.47], [7.94, 11.48, 4.41], [8.3, 5.2, 5.74], [5.19, 5.99, 8.48], [9.38, 2.76, 2.78], [10.6, 8.84, 6.16], [3.12, 4.71, 0.34], [5.29, 2.05, 2.03], [6.9, 5.22, 1.11], [0.44, 5.35, 4.38], [10.24, 10.56, 1.42], [4.75, 9.64, 9.49], [10.04, 1.43, 7.02], [10.84, 10.04, 9.39], [2.26, 11.4, 0.32], [2.2, 0.05, 7.88], [4.17, 10.94, 4.78], [2.73, 7.9, 6.32], [4.79, 2.1, 9.9], [10.9, 5.85, 8.22], [4.47, 5.57, 3.89], [3.01, 2.99, 5.63], [11.07, 2.28, 11.13], [3.85, 8.12, 1.23], [0.65, 0.19, 4.22], [8.01, 7.72, 10.32], [9.2, 7.37, 3.21]], "O": [[2.29, 2.32, 0.37], [2.64, 0.9, 2.75], [5.26, 3.84, 5.48], [0.66, 1.93, 8.94], [1.87, 9.76, 9.92], [1.16, 4.31, 7.26], [0.05, 10.85, 7.11], [1.05, 2.91, 4.16], [8.85, 10.58, 6.3], [7.84, 2.31, 5.66], [2.29, 6.87, 11.42], [10.16, 1.16, 4.72], [3.4, 4.34, 9.54], [3.63, 0.22, 9.81], [7.97, 7.83, 5.7], [3.46, 3.5, 2.81], [9.2, 8.57, 8.26], [6.7, 1.95, 8.45], [4.18, 10.31, 0.68], [11.39, 11.46, 11.21], [9.4, 5.76, 9.93], [5.04, 7.28, 5.56], [8.62, 10.22, 11.14], [3.62, 9.96, 7.07], [6.26, 0.62, 11.32], [6.61, 5.64, 10.25], [5.97, 8.49, 11.35], [6.4, 7.95, 8.4], [2.1, 9.7, 4.43], [6.89, 6.49, 3.63], [5.85, 0.16, 3.21], [5.25, 3.47, 0.18], [0.66, 4.45, 10.12], [4.76, 5.96, 1.55], [11.43, 7.04, 2.54], [1.24, 9.63, 1.72], [8.76, 6.95, 1.04], [10.85, 9.52, 3.69], [2.57, 7.26, 3.06], [11.26, 7.79, 10.4], [9.62, 4.85, 3.84], [5.08, 8.87, 3.22], [7.06, 3.38, 2.53], [6.71, 4.41, 7.5], [8.7, 0.37, 2.2], [5.11, 1.26, 6.06], [3.14, 2.37, 7.94], [7.76, 9.23, 3.27], [9.55, 3.88, 7.6], [2.66, 5.39, 5.28], [1.03, 4.35, 1.74], [0.04, 1.52, 1.97], [6.27, 9.86, 5.61], [10.26, 6.31, 6.07], [3.47, 7.56, 8.73], [8.81, 1.98, 10.58], [6.76, 10.6, 8.73], [2.3, 0.77, 5.66], [0.79, 7.82, 7.85], [9.77, 3.91, 0.78], [0.74, 7.6, 5.03], [9.43, 0.17, 8.77]], "Ta": [[6.29, 2.59, 6.61], [1.76, 3.5, 8.79], [1.71, 2.61, 2.34], [6.36, 8.22, 4.5], [1.11, 8.47, 3.25]], "Zr": [[1.67, 7.84, 9.76], [7.85, 0.28, 10.05], [7.52, 9.34, 7.29]]}}, "density": {"method": "The volume that VASP's r²SCAN+rVV10 gave after the learned potential's quench.", "known_error": "It was 4% from the measured density (root mean square) in 45 oxide glasses and dense films.", "g_per_cm3": 6.67}, "thermal_conductivity": {"method": "Calculated by the harmonic theory of Allen and Feldman, in r²SCAN+rVV10 without spin, by our plane-wave PAW DFT code. That relaxed the cell's atoms again at its volume, to 0.003 eV/Å, and found its force constants by perturbation theory, at 500 eV and Γ. They were interpolated to 4×4×4 wavevectors, with the long-ranged forces of the Born charges. A mode's diffusivity sums its couplings to the others by the heat flux, and we gave that sum's delta function a Gaussian's standard deviation of 0.86 meV, which is four spacings of the lower half of the modes. The modes have Bose–Einstein statistics, and the structure is frozen at every temperature. Anharmonicity, the long free paths of sound waves, any electrons' heat and a film's interfaces are left out.", "known_error": "It usually reads low, and it failed its check on films. For about 55 bulk oxide glasses at room temperature, it gave a median 0.8 of the measured value, and 0.65 to 1.1 for eight in ten. About a quarter of those were measured as diffusivities, which we multiplied by our own heat capacities. For 19 oxide and nitride films the median was 0.8 too, but that range was 0.5 to 1.6, and it predicted the changes between one laboratory's films no better than assuming none. In–Zn and In–Ga–Zn oxides read 0.45 to 0.75, and no oxide of Hf or Zr could be checked. Other temperatures are nearly unchecked, and the cold values can be much lower still, as Si₃N₄'s was at 100 K.", "cautions": ["Some of these results are doubtful; see the notes after them."], "at_300_k_w_per_m_k": 0.726, "along_x_y_and_z_at_300_k_w_per_m_k": [0.714, 0.74, 0.726], "by_temperature_w_per_m_k": {"100 K": 0.421, "150 K": 0.548, "200 K": 0.633, "250 K": 0.689, "300 K": 0.726, "400 K": 0.771, "500 K": 0.794, "600 K": 0.808}, "notes_on_the_results": {"cautions": ["In this cell, some interpolated modes away from Γ are imaginary, and are left out."]}}, "dielectric_response": {"method": "Perturbation theory in r²SCAN+rVV10 by our DFT code, on a shifted 2×2×2 mesh, with the ions' part from the harmonic modes at Γ. One soft mode can dominate that part in a cell.", "known_error": "These weren't themselves checked against measurements. In 356 oxide cells both constants were a median 2% above those of a method in VASP, whose static constant erred by about 25% against measured oxides. That one was 1.6 to 1.8 times too high for five of nine films with much La or Zr, and only 0.4 to 0.6 of the four highest measured constants, those of Nb₂O₅, SrTa₂O₆, LaLuO₃ and a bismuth borate.", "electronic_dielectric_constant": 4.39, "static_dielectric_constant": 41.6, "mean_born_charges_e": {"La": 4.16, "O": -2.63, "Ta": 5.51, "Zr": 5.0}}, "notes_on_the_results": {"remarks": ["2 of the 6 melts showed Bragg peaks at first, and ended amorphous only when cooled again, faster."]}, "run_times": ["r²SCAN+rVV10 relaxation, perturbation theory with a field and Allen–Feldman sums in our DFT code (99 atoms): 742 s on 16 vCPUs (AMD EPYC)."]}